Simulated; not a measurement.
{"material": "amorphous SiO₂/largely crystalline HfO₂ with an oxide layer of 50% Ca and 50% Sc", "family": "dipole layers between amorphous silica and largely crystalline hafnia", "design": {"dopant": "Sc", "codopant": "Ca", "share": 50}, "added_cations_1e14_per_cm2": {"Ca": 3.63, "Sc": 3.63}, "method": "Learned potentials made this structure. NEP89 quenched the two films, and PET-MAD relaxed them, and then, with every mass set to 25 u, melted the middle of the stack at 5000 K, held it at 3200 K for 4.5 ps, cooled it to 1400 K in 9 ps and then to 100 K, and relaxed it. r²SCAN at 500 eV (PAW, Γ point, dipole correction) then relaxed it for up to 12 steps, towards 0.12 eV/Å. Atoms tagged 0 stayed where the potentials put them, and those tagged 2 moved as one body. The undoped stacks' and crystalline oxides' values were calculated beforehand in the DFT code, with the same PAW files. A threshold shift is the vacuum step of a blank, which is the same stack with a layer of HfO₂, less this stack's.", "check_against_measurements": "This method missed its check: for six elements, differences between mean shifts were 0.32 V off, where 0.25 was allowed and predicting no change gives 0.44. That supports a large change's direction, and not its size. The other quantities are unchecked. No measured shift was compared for Ca. Measured with Sc alone, in other stacks: −0.05 V for a whole film of its oxide, with fixed charge taken out (Adachi et al., ECS Transactions 11(4), 157, 2007).", "limits": "There is no silicon channel, gate metal or fixed charge, and the layer was put at the interface by hand. The potentials have no explicit long-range electrostatics. PET-MAD's energies favour large dipoles more than r²SCAN's do, so it probably exaggerates differences between layers. The slab's free faces can set its gap. The melt's height is fixed by an assumed volume for each oxide, which the added thickness mostly repeats.", "note": "This is one small glass. Its step scatters from glass to glass by 0.6 to 1.2 V, depending on the layer, so only the mean of many is a prediction. A state's shares are as the DFT code divides it among the atoms, and another division would give other shares.", "zero_of_the_shifts": "The blank only adds HfO₂ to HfO₂, which should shift nothing, yet its vacuum step lies 0.26 ± 0.05 V from that of the stack with no layer, for an unknown cause. So the zero of these shifts is unsure by about that much, and those from the blank were mostly more negative than the measured ones.", "threshold_shift_of_all_cells_V": {"mean": -0.496, "standard_error": 0.076, "cells": 128, "mean_from_the_stack_with_no_layer": -0.231}, "r2SCAN": {"vacuum_step_hafnia_less_silica_eV": -1.533, "slab_gap_eV": 4.206, "highest_filled_state_shares": {"O": 0.94, "Si": 0.04, "Hf": 0.0, "Sc": 0.0, "Ca": 0.01}, "lowest_empty_state_shares": {"O": 0.39, "Si": 0.0, "Hf": 0.61, "Sc": 0.0, "Ca": 0.0}, "threshold_shift_V": 0.105, "largest_force_left_eV_per_angstrom": 0.14, "dopants": {"Ca": {"effective_coordination_number": 4.8, "oxygen_bond_angstrom": 2.327, "share_of_its_oxygens_on_Si": 0.44, "share_of_its_oxygens_on_Hf": 0.62}, "Sc": {"effective_coordination_number": 5.25, "oxygen_bond_angstrom": 2.101, "share_of_its_oxygens_on_Si": 0.19, "share_of_its_oxygens_on_Hf": 0.81}}, "Si_O_Si_bridges": 44, "oxygens_on_one_Si": 8, "O_O_bonds": 0}, "structure_from_the_learned_potentials": {"cell_angstrom": [10.5, 10.5, 29.0], "elements": "O Si Si Si O O O Si O O O Si Si O Si O Si Si Si O Si O O Si O O O Si Si O O O O O Si O O Si O O Si O O O O Si O O Si O O O O Si O Si O O O Si Si O O Si O O O O O O O O O O O O O O O Hf O O O Hf O O O Hf O O Hf O Hf O O O O Hf O O O Hf O O Hf O O Hf Hf Hf O O O Hf O Hf O O O O O Hf Hf Hf Hf O O O Hf Hf O O Hf O O O Hf Hf Hf O Hf O O O O Sc O Ca Ca Sc O O O O O Ca O Ca O O Sc Sc", "tags": "001111000001101110010001101001100011101001111100110101001111100011011110122121111112121212212111211222211221211221212212121221111222122211212221111111111111111111", "positions_angstrom": [[3.377, 3.662, 6.147], [4.443, 4.417, 7.13], [6.986, 6.371, 9.33], [3.777, 2.256, 11.915], [7.795, 6.97, 12.784], [2.193, 7.518, 12.197], [4.053, 10.207, 8.595], [3.452, 9.07, 7.592], [10.32, 10.194, 5.96], [0.429, 7.787, 7.243], [9.6, 4.135, 7.458], [4.869, 9.051, 13.018], [4.699, 0.036, 10.111], [0.727, 4.237, 5.503], [4.935, 5.479, 14.498], [3.92, 1.356, 10.552], [0.728, 7.118, 11.511], [1.226, 7.245, 8.592], [0.24, 4.218, 8.577], [6.306, 5.14, 13.689], [5.361, 7.169, 7.075], [0.87, 9.965, 8.415], [9.397, 2.346, 5.469], [8.429, 7.983, 11.657], [0.561, 1.218, 10.403], [4.699, 8.564, 6.688], [8.138, 1.802, 10.99], [9.644, 3.925, 5.871], [10.428, 0.563, 9.09], [9.184, 9.021, 15.022], [8.99, 10.356, 9.447], [4.219, 6.012, 7.008], [7.773, 5.666, 8.102], [6.551, 6.678, 6.083], [0.719, 1.68, 11.99], [4.487, 3.61, 11.333], [9.898, 3.728, 9.887], [0.819, 9.331, 6.915], [4.343, 1.877, 13.339], [2.749, 7.837, 8.43], [1.814, 3.294, 6.349], [8.012, 7.237, 10.262], [0.351, 0.497, 12.995], [6.244, 9.435, 13.759], [4.739, 4.395, 15.688], [3.567, 6.564, 12.184], [6.019, 4.172, 6.738], [0.948, 5.666, 8.688], [7.811, 0.269, 10.455], [6.318, 0.225, 9.856], [9.992, 1.498, 7.837], [0.489, 5.612, 11.924], [1.41, 1.772, 5.939], [4.546, 4.65, 10.127], [2.364, 9.515, 6.464], [7.235, 5.285, 6.593], [4.868, 7.455, 12.507], [2.142, 2.428, 12.114], [0.704, 7.725, 10.023], [9.013, 3.226, 11.165], [7.79, 5.304, 13.056], [4.112, 3.984, 8.655], [5.928, 7.349, 8.603], [10.37, 1.303, 6.255], [6.062, 5.256, 10.061], [10.086, 2.841, 12.313], [1.483, 3.366, 7.947], [7.959, 9.578, 11.639], [4.58, 9.648, 11.481], [8.024, 4.393, 11.712], [3.59, 5.87, 10.71], [8.346, 4.826, 5.476], [8.661, 4.046, 19.594], [3.392, 5.312, 21.713], [10.391, 0.061, 21.71], [8.603, 1.427, 19.76], [6.891, 7.84, 21.523], [3.183, 3.909, 17.701], [5.031, 6.886, 15.318], [0.14, 7.969, 19.421], [5.065, 6.628, 19.881], [1.754, 6.669, 19.882], [4.163, 9.054, 17.505], [10.392, 3.838, 23.099], [1.835, 9.143, 19.235], [8.64, 2.545, 23.47], [8.948, 4.978, 14.094], [1.641, 1.175, 21.993], [5.149, 1.44, 19.91], [5.14, 7.797, 23.478], [3.392, 3.837, 23.096], [5.101, 3.884, 19.328], [5.143, 1.174, 21.993], [9.981, 9.281, 17.997], [10.288, 4.0, 17.555], [5.105, 9.182, 19.835], [3.39, 2.586, 21.509], [1.607, 0.156, 17.777], [7.098, 9.427, 18.152], [1.645, 4.985, 23.53], [3.391, 0.059, 21.707], [8.641, 6.43, 22.01], [1.641, 2.544, 23.464], [10.013, 8.072, 12.112], [10.268, 7.902, 16.212], [8.642, 10.241, 23.527], [10.392, 5.314, 21.717], [6.706, 7.873, 19.396], [10.39, 9.094, 23.105], [3.503, 7.909, 19.329], [3.381, 6.553, 17.698], [5.141, 2.543, 23.465], [10.384, 2.59, 21.512], [0.005, 2.504, 16.098], [5.142, 4.984, 23.528], [8.504, 5.499, 17.974], [10.382, 7.841, 21.524], [8.639, 7.798, 23.485], [10.434, 1.411, 17.936], [6.89, 2.588, 21.51], [7.004, 4.151, 17.645], [8.641, 1.178, 21.995], [6.922, 2.852, 19.32], [5.144, 6.426, 22.006], [6.893, 3.837, 23.098], [0.15, 6.631, 17.937], [1.1, 3.7, 14.91], [8.631, 6.96, 19.669], [5.286, 0.084, 18.391], [3.392, 9.093, 23.102], [6.893, 5.313, 21.715], [1.643, 10.24, 23.524], [10.333, 2.817, 19.438], [5.14, 10.24, 23.525], [1.639, 7.798, 23.477], [8.643, 4.986, 23.531], [5.048, 5.066, 17.673], [3.302, 2.672, 19.353], [6.892, 9.092, 23.104], [1.56, 3.911, 19.663], [1.642, 6.427, 22.007], [6.892, 0.06, 21.71], [3.389, 7.838, 21.522], [8.707, 6.608, 16.319], [8.89, 1.379, 15.829], [8.538, 0.428, 17.761], [0.916, 6.956, 14.864], [1.339, 9.236, 13.834], [7.173, 7.781, 15.077], [0.393, 5.228, 13.911], [1.585, 1.294, 16.048], [3.614, 5.496, 13.466], [6.605, 6.561, 17.895], [6.726, 1.449, 17.847], [1.627, 1.38, 19.809], [3.224, 2.654, 15.132], [3.617, 9.117, 14.112], [8.418, 0.248, 13.884], [1.621, 9.068, 16.353], [3.47, 1.091, 17.969], [1.701, 5.244, 18.217], [3.451, 8.092, 15.969]]}, "structure_after_r2SCAN": {"cell_angstrom": [10.5, 10.5, 29.0], "elements": "O Si Si Si O O O Si O O O Si Si O Si O Si Si Si O Si O O Si O O O Si Si O O O O O Si O O Si O O Si O O O O Si O O Si O O O O Si O Si O O O Si Si O O Si O O O O O O O O O O O O O O O Hf O O O Hf O O O Hf O O Hf O Hf O O O O Hf O O O Hf O O Hf O O Hf Hf Hf O O O Hf O Hf O O O O O Hf Hf Hf Hf O O O Hf Hf O O Hf O O O Hf Hf Hf O Hf O O O O Sc O Ca Ca Sc O O O O O Ca O Ca O O Sc Sc", "tags": "001111000001101110010001101001100011101001111100110101001111100011011110122121111112121212212111211222211221211221212212121221111222122211212221111111111111111111", "positions_angstrom": [[3.377, 3.662, 6.147], [4.443, 4.417, 7.13], [6.967, 6.35, 9.322], [3.782, 2.234, 11.851], [7.789, 6.901, 12.77], [2.143, 7.526, 12.09], [4.053, 10.207, 8.595], [3.452, 9.07, 7.592], [10.32, 10.194, 5.96], [0.429, 7.787, 7.243], [9.6, 4.135, 7.458], [4.804, 8.951, 12.909], [4.705, 0.056, 10.071], [0.727, 4.237, 5.503], [4.852, 5.307, 14.227], [3.913, 1.379, 10.473], [0.66, 7.17, 11.461], [1.226, 7.245, 8.592], [0.24, 4.218, 8.577], [6.239, 5.002, 13.455], [5.361, 7.169, 7.075], [0.87, 9.965, 8.415], [9.397, 2.346, 5.469], [8.378, 7.93, 11.645], [0.569, 1.221, 10.396], [4.699, 8.564, 6.688], [8.186, 1.751, 11.048], [9.644, 3.925, 5.871], [10.428, 0.563, 9.09], [8.822, 9.067, 15.221], [9.001, 10.346, 9.452], [4.219, 6.012, 7.008], [7.773, 5.666, 8.102], [6.551, 6.678, 6.083], [0.689, 1.741, 11.95], [4.463, 3.618, 11.328], [9.88, 3.662, 9.828], [0.819, 9.331, 6.915], [4.371, 1.73, 13.223], [2.749, 7.837, 8.43], [1.814, 3.294, 6.349], [8.004, 7.201, 10.244], [0.16, 0.642, 12.979], [6.143, 9.308, 13.721], [4.67, 4.189, 15.373], [3.476, 6.548, 12.023], [6.019, 4.172, 6.738], [0.948, 5.666, 8.688], [7.807, 0.251, 10.433], [6.322, 0.282, 9.828], [9.992, 1.498, 7.837], [0.39, 5.638, 11.717], [1.41, 1.772, 5.939], [4.522, 4.642, 10.104], [2.364, 9.515, 6.464], [7.235, 5.285, 6.593], [4.811, 7.401, 12.302], [2.151, 2.39, 12.101], [0.637, 7.788, 9.975], [8.995, 3.229, 11.107], [7.752, 5.231, 12.953], [4.112, 3.984, 8.655], [5.928, 7.349, 8.603], [10.37, 1.303, 6.255], [6.026, 5.26, 10.053], [10.151, 2.995, 12.23], [1.483, 3.366, 7.947], [7.867, 9.519, 11.58], [4.578, 9.665, 11.426], [7.982, 4.39, 11.555], [3.499, 5.841, 10.563], [8.346, 4.826, 5.476], [8.541, 3.565, 19.129], [3.283, 4.793, 21.207], [10.282, -0.458, 21.204], [8.506, 0.949, 19.278], [6.782, 7.32, 21.017], [3.105, 3.497, 17.273], [4.884, 6.714, 15.02], [0.032, 7.507, 18.966], [4.954, 6.1, 19.316], [1.64, 6.167, 19.399], [3.889, 8.655, 17.081], [10.283, 3.319, 22.593], [1.712, 8.68, 18.786], [8.531, 2.025, 22.964], [8.92, 4.747, 13.917], [1.532, 0.656, 21.487], [5.051, 0.918, 19.408], [5.032, 7.278, 22.972], [3.283, 3.318, 22.59], [5.001, 3.374, 18.936], [5.034, 0.655, 21.487], [9.791, 8.846, 17.701], [10.138, 3.605, 17.105], [5.018, 8.683, 19.324], [3.281, 2.066, 21.003], [1.559, -0.224, 17.381], [6.904, 8.893, 17.512], [1.536, 4.465, 23.024], [3.282, -0.46, 21.201], [8.532, 5.911, 21.504], [1.532, 2.025, 22.958], [9.951, 8.111, 12.094], [10.077, 7.588, 15.842], [8.533, 9.722, 23.021], [10.283, 4.795, 21.211], [6.601, 7.404, 18.883], [10.281, 8.575, 22.599], [3.355, 7.458, 18.846], [3.183, 6.136, 17.225], [5.032, 2.024, 22.959], [10.275, 2.07, 21.006], [-0.037, 2.127, 15.605], [5.033, 4.464, 23.022], [8.41, 5.018, 17.477], [10.273, 7.322, 21.018], [8.53, 7.279, 22.979], [10.351, 0.978, 17.388], [6.781, 2.068, 21.004], [6.86, 3.726, 17.244], [8.532, 0.658, 21.489], [6.835, 2.32, 18.824], [5.035, 5.907, 21.5], [6.784, 3.317, 22.592], [0.085, 6.253, 17.417], [1.16, 3.487, 14.737], [8.507, 6.436, 19.162], [5.162, -0.389, 17.879], [3.282, 8.573, 22.596], [6.784, 4.793, 21.209], [1.534, 9.72, 23.018], [10.171, 2.334, 18.944], [5.031, 9.72, 23.019], [1.53, 7.279, 22.971], [8.534, 4.466, 23.025], [4.948, 4.694, 17.395], [3.206, 2.237, 18.887], [6.783, 8.573, 22.598], [1.426, 3.406, 19.151], [1.533, 5.908, 21.501], [6.783, -0.46, 21.204], [3.28, 7.318, 21.016], [8.548, 6.318, 15.949], [8.704, 1.3, 15.402], [8.47, -0.107, 17.013], [0.792, 6.682, 14.537], [1.399, 9.571, 13.83], [6.855, 7.722, 15.341], [0.372, 4.92, 13.604], [1.506, 0.824, 15.524], [3.502, 5.43, 13.248], [6.467, 6.165, 17.348], [6.63, 0.938, 17.327], [1.544, 0.868, 19.303], [3.252, 2.363, 15.067], [3.536, 8.982, 13.961], [8.039, 0.11, 13.698], [1.401, 8.727, 15.999], [3.402, 0.746, 17.426], [1.546, 4.785, 17.71], [3.144, 7.619, 15.573]]}, "run_times": ["melt and quench of 2 cells with the learned potential PET-MAD, 64 runs (162 atoms): 2,606 to 8,072 s each on 4 vCPUs (AMD EPYC, Intel Xeon).", "r²SCAN relaxation, 128 runs (162 atoms): 84 to 991 s each on 16 vCPUs (AMD EPYC, Intel Xeon).", "HSE06 single point, 4 runs (162 atoms): 425 to 813 s each on 16 vCPUs (AMD EPYC, Intel Xeon)."]}